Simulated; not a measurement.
{"formula": "Nb4VNi4P4", "space_group": "I4/m", "property": "electric field gradients and quadrupole couplings", "method": {"name": "r²SCAN", "program": "our DFT code", "known_error": "In our tests on 74 crystals, 83 quadrupole couplings of various elements lay typically 10% from the measured ones, and within 25% four times in five, though small ones can be far off."}, "notes": ["The gradients are for atoms at rest. Vzz is the tensor's principal value of largest size. A coupling is the size of eQVzz/h, for the isotope's tabulated quadrupole moment Q (Stone, IAEA, INDC(NDS)-0833, 2021).", "The gradient at Ni is less sure than the known error says. In our repeats of gradients over 0.3 × 10²¹ V/m² that passed our other checks, our DFT code's and VASP's sizes differed by over a quarter at 17 of 48 sites of Ni and 12 of 44 of Ir, against 4% of all others."], "caution": "Some of these results are doubtful; see the notes after them.", "structure": {"cell": {"a": 9.793, "c": 3.514}, "sites": [["Nb", "8h", 0.308, 0.3725, 0], ["V", "2a", 0, 0, 0], ["Ni", "8h", 0.1098, 0.5851, 0], ["P", "8h", 0.0557, 0.2569, 0]], "relaxed_in": "r²SCAN", "starting_structure": "a calculated one, made by putting other elements into a structure from the Materials Project or the Crystallography Open Database and relaxing it with the learned potential PET-OMat"}, "values": {"sites": {"Nb": {"Vzz_1e21_V_per_m2": 2.66, "asymmetry": 0.78, "Vzz_axis": "along c", "isotope": "93Nb", "quadrupole_coupling_size_MHz": 20.6, "highest_NQR_line_MHz": 3.26}, "V": {"Vzz_1e21_V_per_m2": -1.9, "asymmetry": 0.0, "isotope": "51V", "quadrupole_coupling_size_MHz": 2.39, "highest_NQR_line_MHz": 0.511}, "Ni": {"Vzz_1e21_V_per_m2": -2.45, "asymmetry": 0.46, "isotope": "61Ni", "quadrupole_coupling_size_MHz": 9.61, "highest_NQR_line_MHz": 4.97}, "P": {"Vzz_1e21_V_per_m2": 1.94, "asymmetry": 0.45}}}, "ground_state": {"method": "r²SCAN", "program": "our DFT code", "energy_above_hull_meV_per_atom": 0, "magnetic_order": "none"}, "notes_on_the_results": {"notes": ["By Löwdin's projections, Nb's d orbitals hold 4.51 electrons, and dxy + dx²−y² − (dxz + dyz)/2 − dz² is +0.04, with z along the axis of Vzz. These counts move charge from anions to cations, so they compare only between sites with like neighbours, and to about 0.03 electron. A positive imbalance makes Vzz more positive, but uneven p orbitals, which aren't counted, often outweigh it.", "At V, Ni and P, a coarser mesh of k-points may change the gradient by up to a quarter, or by 0.04 × 10²¹ V/m² where it is small."]}, "run_times": {"this_property": ["Our DFT code, r²SCAN single point with electric field gradients, 2 runs (13 atoms): 11 s (648 k-points) and 17 s (1,296 k-points) on 16 vCPUs (AMD EPYC).", "Our DFT code, r²SCAN single point (13 atoms, 648 k-points): 17 s on 16 vCPUs (AMD EPYC).", "Together these used 12 vCPU-minutes."]}}